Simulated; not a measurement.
{"formula": "BaMoTeO5F2", "space_group": "P2_1/c", "property": "orbital make-up of the electronic states", "method": {"name": "r²SCAN, with Löwdin's projections of the states", "program": "our DFT code", "known_error": "In our tests on 61 crystals, our DFT code and VASP agreed within 0.05 eV on a centre and 1 point on a share nine times in ten, but another choice of orbitals often changes a share by 10 to 60% of itself, and typically moves a centre by 0.1 eV, or by 0.3 for an early metal's d and 0.7 for a metal's p."}, "notes": ["Our DFT code projects the states on free atoms' orbitals, made orthogonal by Löwdin's method, and our own script averages over energy, so counts and shares are approximate.", "A shell's centre is the mean energy of the middle 80% of its filled states, over all its element's atoms, and its marks are the means around their 10% and 90% points. Its count includes its share of the bonds, so a formally empty shell has one too.", "What a shell has below the lowest energy that is counted, as in the 2s bands of N, O and F, is left out, so its count can be short.", "Energies are from the valence-band top, and states are counted down to −12 eV, or −17 for Ba 5p and Te 5s. A shell may have gaps between its marks, so its centre is a mean and needn't be a level. Weight in a distant band can pull a mark far out, and the centre too.", "The shares of the highest filled and the lowest empty state are means over any states that are degenerate with them. Those within 0.3 eV can differ, since a flatter band nearby can outweigh that state.", "The rest of the states lies in shells that aren't named, such as most elements' outer s, or in no orbital, as between the atoms. Most metals' empty p shells aren't projected on, so their neighbours' counts and shares take in part of that weight.", "The empty d shell of Ba is projected on for the shares, and not for the counts.", "The d shell of Ba is wide enough to take in part of the neighbours' states, so its weight in the filled states can be too high.", "These states are calculated without spin–orbit coupling, which would split Ba 5p and Te 5p.", "The remaining notes are on the crystal's structure and ground state.", "In a wide-gap oxide of Ti, V, Nb, Ta, Mo or W, the gap in r²SCAN is typically 0 to 15% below the measured edge of absorption, by our tests."], "values": {"filled_shells": {"Ba 5p": {"electrons_per_atom": 5.9, "centre_eV": -10.13, "lower_mark_eV": -10.3, "upper_mark_eV": -9.3}, "Mo 4d": {"electrons_per_atom": 3.3, "centre_eV": -4.21, "lower_mark_eV": -5.4, "upper_mark_eV": -2.3}, "Te 5s": {"electrons_per_atom": 1.4, "centre_eV": -7.85, "lower_mark_eV": -10.6, "upper_mark_eV": -0.5}, "Te 5p": {"electrons_per_atom": 1.8, "centre_eV": -4.08, "lower_mark_eV": -5.9, "upper_mark_eV": -0.7}, "O 2p": {"electrons_per_atom": 4.9, "centre_eV": -2.46, "lower_mark_eV": -5.4, "upper_mark_eV": -0.8}, "F 2p": {"electrons_per_atom": 5.7, "centre_eV": -2.78, "lower_mark_eV": -4.5, "upper_mark_eV": -1.7}}, "shares_within_0.3_eV_of_the_valence_band_top_percent": {"O 2p": 60, "Te 5p": 16, "Te 5s": 12, "F 2p": 6, "Mo 4d": 3, "Ba 5d": 1, "the rest": 3}, "shares_within_0.3_eV_of_the_conduction_band_bottom_percent": {"Mo 4d": 56, "O 2p": 24, "Te 5p": 10, "F 2p": 2, "Ba 5d": 1, "the rest": 6}, "shares_of_the_highest_filled_state_percent": {"O 2p": 61, "Te 5p": 17, "Te 5s": 13, "F 2p": 5, "Mo 4d": 1, "Ba 5d": 1, "the rest": 3}, "shares_of_the_lowest_empty_state_percent": {"Mo 4d": 58, "O 2p": 23, "Te 5p": 9, "F 2p": 2, "Ba 5d": 1, "the rest": 7}}, "structure": {"cell": {"a": 5.46, "b": 10.113, "c": 12.326, "beta": 115.94}, "sites": [["Ba", "4e", 0.0822, 0.0411, 0.346], ["Mo", "4e", 0.3833, 0.2383, 0.644], ["Te", "4e", 0.4311, 0.6136, 0.5688], ["O", "4e", 0.2771, 0.1008, 0.1481], ["O", "4e", 0.2874, 0.1634, 0.759], ["O", "4e", 0.2699, 0.7408, 0.765], ["O", "4e", 0.2898, 0.5155, 0.4054], ["O", "4e", 0.4062, 0.2483, 0.9862], ["F", "4e", 0.0099, 0.6718, 0.9746], ["F", "4e", 0.4175, 0.0336, 0.6016]], "relaxed_in": "r²SCAN", "starting_structure": "a measured one from the Crystallography Open Database"}, "ground_state": {"method": "r²SCAN", "program": "our DFT code", "energy_above_hull_meV_per_atom": 0, "magnetic_order": "none"}, "notes_on_the_results": {"notes": ["The highest energy at which Ba 5p holds most of the states is −9.91 eV, and the next band begins 1.00 eV above that."]}, "run_times": {"this_property": ["Our DFT code, r²SCAN single point with density of states, 2 runs (40 atoms, 45 k-points, 300-point k-mesh for the density of states): 2.0 to 2.2 min each on 16 vCPUs (AMD EPYC).", "Of these, the runs added for the analysis of the shells (methods run: r²SCAN) used 36 vCPU-minutes.", "Of these, the runs added for the analysis of the band edges (methods run: r²SCAN) used 31 vCPU-minutes.", "A calculation may also rest on runs that weren't added for it."]}}